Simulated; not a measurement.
{"formula": "CaY3Ir", "space_group": "P2_1/m", "property": "Mössbauer parameters", "of": {"nucleus": "193Ir"}, "method": {"name": "r²SCAN", "program": "dft", "known_error": "These runs use the DFT code's usual PAW data, as the ground state did."}, "notes": ["The hyperfine field rests on the calculated magnetic order, leaves out its orbital and dipolar parts, which can be as large, and isn't given as a value. It has hardly been tested at this nucleus, and may be several times off.", "Spin–orbit coupling is left out, which can move the gradients at and beside Ir. In our tests it moved some heavy elements' by next to nothing, and Bi's in Bi₂Se₃ by over half.", "The gradients are those of the magnetic state, whose order, uneven filling of the orbitals or slight distortion can give a site a gradient or an asymmetry that the structure's symmetry forbids."], "caution": "The crystal's structure or ground state is in some doubt; see the notes after the results.", "values": {"sites": {"Ir": {"isomer_shift_mm_per_s": 2.68, "quadrupole_splitting_mm_per_s": -3.76, "Vzz_1e21_V_per_m2": -23.4, "asymmetry": 0.51, "Vzz_axis": "at 49° to its shortest bond (to Y)", "contact_hyperfine_field_T": null}}}, "structure": {"cell": {"a": 9.053, "b": 3.758, "c": 9.273, "beta": 104.63}, "sites": [["Ca", "2e", 0.0243, 0.25, 0.1855], ["Y", "2e", 0.1998, 0.25, 0.5844], ["Y", "2e", 0.3394, 0.25, 0.9764], ["Y", "2e", 0.5958, 0.25, 0.6658], ["Ir", "2e", 0.5962, 0.25, 0.2359]], "relaxed_in": "r²SCAN", "starting_structure": "a calculated one from the Open Quantum Materials Database"}, "ground_state": {"method": "r²SCAN", "program": "dft", "energy_above_hull_meV_per_atom": 48, "magnetic_order": "ferromagnetic", "kind_of_order_is_decided_in_this_method": false}, "notes_on_the_results": {"notes": ["The parameters are for atoms at rest. Velocities are for the γ ray of 73 keV. The splitting has the sign of eQVzz, for the ground level's tabulated quadrupole moment Q of +751 mb (Stone, IAEA, INDC(NDS)-0833, 2021).", "At Ir the calculation gives a contact hyperfine field of +3.6 T, counted as positive along the crystal's net spin moment.", "The isomer shift is against Ir metal, from the density at the nucleus by a straight line that is fitted to the measured shifts of 7 sites. So few sites make the known error itself unsure, and five of them are complex ions, which we calculated in salts of our own choice.", "The remaining notes are on the crystal's structure and ground state.", "DFT often gives a metal weak moments that the real one lacks, so this one's may not be real."]}, "run_times": {"this_property": ["r²SCAN single point with electric field gradients (10 atoms, 1,296 k-points, spin-polarised): 8.3 min on 16 vCPUs (Intel Xeon).", "r²SCAN single point with electric field gradients on a coarser k-mesh as a check (10 atoms, 630 k-points, spin-polarised): 2.7 min on 16 vCPUs (Intel Xeon).", "Together these used 2.9 vCPU-hours."]}}